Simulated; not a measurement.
{"formula": "PbI2", "space_group": "P-3m1", "property": "refractive index and optical absorption", "method": {"name": "r²SCAN+rVV10 by independent particles, moved to HSE06's gap, without excitons, local fields, phonons or spin–orbit coupling", "program": "dft", "known_error": "In our tests on 54 crystals with direct gaps over 1.2 eV, it missed the refractive index measured below the gap by 3% on average, while Abbe numbers were about a quarter too high, and absorption near the edge was often only half the measured."}, "notes": ["Local fields would lower the index and the absorption most for light polarised perpendicular to its layers. In our tests on four layered semiconductors, that index less the one within the layers was 0.2 to 0.6 too high, so a large birefringence may be half the real one, and a small one many times too small or of the wrong sign. If p, d or f levels of Pb and I form a band edge, spin–orbit coupling mixes them, which can brighten a weak or forbidden transition, though not one that parity forbids, and can shrink the spread between polarisations.", "The onsets share the error of HSE06's gap. In our tests on ten halides of Tl or Pb, HSE06 without spin–orbit coupling missed the measured gap by 0.3 eV on average, either way.", "In our tests on five halides of Tl or Pb, HSE06's gap with the coupling was 0.4 to 1.0 eV narrower than the measured one.", "The remaining notes are on the crystal's structure and ground state.", "Without spin–orbit coupling, the gap in r²SCAN+rVV10 of a halide of Tl or Pb is typically about 10% too narrow.", "With spin–orbit coupling a gap in r²SCAN+rVV10 is usually too narrow, so it needn't be nearer the real one than the gap without."], "caution": "Some of these results are doubtful; see the notes after them.", "structure": {"cell": {"a": 4.56, "c": 7.053}, "sites": [["Pb", "1a", 0, 0, 0], ["I", "2d", "1/3", "2/3", 0.2667]], "relaxed_in": "r²SCAN+rVV10", "starting_structure": "a measured one from the Crystallography Open Database"}, "values": {"refractive_index_at_long_wavelengths": 2.47, "electronic_permittivity": 6.08, "refractive_index_at_589_nm": 2.66, "refractive_index_at_589_nm_by_polarisation": {"across c": 2.68, "along c": 2.62}, "birefringence_at_long_wavelengths": 0.043, "birefringence_at_589_nm": 0.062, "abbe_number": 9.6, "onset_of_direct_absorption_at_1_per_μm_eV": 3.24, "onset_above_band_gap_eV": 0.3, "onset_of_direct_absorption_at_10_per_μm_eV": 3.73, "direct_absorption_at_589_nm_per_μm": 0, "efficiency_of_an_ideal_solar_cell_0.5_μm_thick_by_direct_absorption_percent": 3.1}, "measured": ["Measured: electronic permittivity 6.1 (in the basal plane, infrared reflectivity).", "Measured: electronic permittivity 5.9 (2H, along c).", "Measured: refractive index 2.7.", "Measured: refractive index 2.8 (at 589 nm, in the basal plane).", "Measured: refractive index 2.13 (at 589 nm, along c)."], "ground_state": {"method": "r²SCAN+rVV10", "program": "dft", "energy_above_hull_meV_per_atom": 0, "magnetic_order": "none"}, "notes_on_the_results": {"notes": ["Every transition is moved up by 0.35 eV, which makes the least direct gap 2.93 eV, as in HSE06. That is also its band gap.", "The transition across r²SCAN+rVV10's least direct gap, at A, is weak: its Kane energy 2|p|²/m is 0.77 eV, as a mean over polarisations (0.00 across c and 2.3 along c). The first transition at that point whose mean Kane energy is 1 eV or more lies 0.80 eV higher.", "Direct absorption that is under 1 per μm, but can still matter in a thick piece, begins at the least direct gap of 2.93 eV.", "Some polarisation reaches 1 per μm at 3.02 eV, and at 3.35 eV all of them do, a spread of 0.33 eV. By axis, it is first reached at 3.35 eV across c and 3.02 eV along c.", "Up to 10 eV, the mean ε₂, smoothed, has peaks of 18 at 4.9 eV and 5.3 at 8.4 eV.", "Sunlight (AM1.5G) offers 2.2 mA/cm² above the band gap of 2.93 eV, of which a film 500 nm thick on a mirror, with no reflection at its front, absorbs 1.3. With only the radiative loss of a perfect absorber with that gap, a film's efficiency would be 3.1%.", "Spin–orbit coupling, which is left out, narrows the least direct gap by 0.89 eV, and may move the onsets by as much. The absorption at 589 nm could then be much stronger. The Abbe number would be lower, with the edge so near to blue light. A solar cell's efficiency could be far from this one."]}, "run_times": {"this_property": ["HSE06 single point with band energies (3 atoms, 100 k-points, bands at 2 k-points): 13 s on 16 vCPUs (AMD EPYC).", "r²SCAN+rVV10 single point with independent-particle optics, 2 runs (3 atoms, 144 k-points): 10 s (1 k-point for the optics, 9 empty bands) and 56 s (22 empty bands) on 4 vCPUs (AMD EPYC).", "Together these used 7.9 vCPU-minutes."]}}